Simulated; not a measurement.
{"formula": "Ag2HgSnTe2S2", "space_group": "C2", "property": "point defect", "of": {"defect": "N on S's site"}, "method": {"name": "r²SCAN+rVV10 supercell at one k-point, searched from several starting structures in PBEsol, corrected for its size, and set against HSE06's band edges", "program": "VASP 6.6.1, with our DFT code for the band edges and the permittivity, and pydefect 0.10.1 for the correction", "known_error": "Twenty-four acceptors' levels were 0.26 eV from measured ones on average, and mostly too deep; formation energies were 0.5 eV off for Schottky and Frenkel pairs, nearly all in halides, and a like calculation of neutral oxygen vacancies was 0.8 eV off."}, "notes": ["The remaining notes are on the crystal's structure and ground state.", "The ground state's two gaps alone don't show whether spin–orbit coupling has inverted the bands.", "r²SCAN+rVV10 puts Cu's and Ag's filled d levels too high, so such a compound's gap is typically 0.6 to 1.1 eV too narrow, and can close."], "caution": "Some of these results are doubtful; see the notes after them.", "values": {"host_band_gap_eV": 0.65, "stable_charges": [0, -1], "transition_levels": [{"charges": "0/-1", "above_valence_band_eV": 0.11, "below_conduction_band_eV": 0.54, "kind": "probably a shallow acceptor"}], "formation_energy_with_fermi_level_at_valence_band_top_eV": {"0": 3.58, "-1": 3.7}, "formation_energy_with_fermi_level_in_mid_gap_eV": 3.37, "growth_for_these_energies": {"favours_the_defect": "most", "chemical_potentials_from_elements_at_0_K_eV": {"N": -1.03, "S": -0.52}, "in_equilibrium_with": ["the phases into which the crystal would decompose, in its place", "N₂ gas at 1000 K and 1 bar", "solid SnS₂ from the Materials Project", "solid Sn₂S₃ from the Materials Project"]}, "unpaired_electrons": {"0": 1, "-1": 0}}, "structure": {"cell": {"a": 13.695, "b": 6.025, "c": 6.037, "beta": 115.1}, "sites": [["Ag", "4c", 0.247, 0, 0.3164], ["Hg", "2a", 0, 0.5451, 0], ["Sn", "2b", 0, 0.0584, 0.5], ["Te", "4c", 0.1405, 0.7852, 0.8666], ["S", "4c", 0.1143, 0.2687, 0.3588]], "relaxed_in": "r²SCAN+rVV10", "starting_structure": "a calculated one from the Open Quantum Materials Database"}, "ground_state": {"method": "r²SCAN+rVV10", "program": "our DFT code", "energy_above_hull_meV_per_atom": 59, "magnetic_order": "none"}, "notes_on_the_results": {"notes": ["Charges from +1 to −1 were calculated, in a supercell of 48 atoms whose images lie 11.4 Å apart. There, at one mean-value k-point, away from Γ, VASP relaxed ten defect structures with PBEsol, and then, with r²SCAN+rVV10, the best at each charge that the defect held. A relaxation stops, often at its first step in the second functional, once it is predicted to gain under 4 meV more in the first or 8 meV in the second, and that gain is counted. One that runs out of steps may have up to 50 meV left. The size correction (after Kumagai and Oba) uses a static permittivity of 13.5 to 17.2 by axis, from our DFT code's perturbation theory with r²SCAN. That functional gives this crystal a direct gap of only 0.26 eV, so the permittivity is a rough one, from a coarse k-mesh that avoids the points of high symmetry.", "Aligned by the mean electrostatic potential, HSE06's valence-band top lies 0.30 eV below r²SCAN+rVV10's, and its conduction-band bottom 0.14 eV above r²SCAN+rVV10's, whose gap is 0.21 eV with the supercell's settings. These values leave out spin–orbit coupling, which narrows the ground state's gap by 0.07 eV. Unless it is said below, a deep level stays put while those edges move, so its depth changes by that edge's shift.", "At a charge of 0 the hole has a wide orbital made of the band's own states, so that hole's energy is counted from the valence-band top, and moves with it from r²SCAN to HSE06.", "At a charge of −1, it has 1 Sn at 2.01 Å, 2 Ag at 2.21 Å and 1 Hg at 2.22 Å, where S had 1 Sn at 2.43 Å, 2 Ag at 2.50 to 2.53 Å and 1 Hg at 2.65 Å. At a charge of 0, with one unpaired electron and 38% of the atoms' spin on one N and one Ag, it has 1 Sn at 2.03 Å, 2 Ag at 2.17 Å and 1 Hg at 2.27 Å, where S had 1 Sn at 2.43 Å, 2 Ag at 2.50 to 2.53 Å and 1 Hg at 2.65 Å.", "These energies put the crystal 59 meV per atom above its competing phases of other formulas, so it is taken as level with them, which narrows the chemical potentials' range or fixes them.", "With the Fermi level at the valence-band top, the formation energy is 3.72 eV at a charge of +1. By these runs that charge is never stable, and in a larger cell the defect may not keep it.", "N₂ is taken as no richer than at 1000 K and 1 bar, and all else is at 0 K. No growth is in equilibrium with so unstable a crystal. Its own atoms' chemical potentials are on average 0.06 eV higher than those that are used, and one element's may be many times that, which would shift the formation energies, but not the levels.", "The level (0/−1) is probably shallow, since nearly all of its depth is the correction for the cell's size. Only the nearest neighbours are listed, so longer bonds may be left out."]}, "run_times": {"this_property": ["Our DFT code, r²SCAN single point, 2 runs (8 atoms): 6 s (48 k-points) and 18 s (200 k-points) on 4 vCPUs (AMD EPYC).", "Our DFT code, r²SCAN single point with band energies (8 atoms, 96 k-points, bands at 194 k-points): 19 s on 16 vCPUs (AMD EPYC).", "Our DFT code, r²SCAN single point with band energies, 3 runs (8 atoms, 96 k-points): from 13 s (bands at 6 k-points) to 19 s (bands at 16 k-points) on 4 vCPUs (AMD EPYC), summing to 48 s.", "Our DFT code, HSE06 single point with band energies, 2 runs (8 atoms, 75 k-points): 2.7 min (bands at 5 k-points) and 2.9 min (bands at 2 k-points) on 16 vCPUs.", "Our DFT code, HSE06 single point (8 atoms, 75 k-points): 60 s on 16 vCPUs (AMD EPYC).", "Our DFT code, r²SCAN single point with band energies (8 atoms, 75 k-points, bands at 4 k-points): 10 s on 4 vCPUs (AMD EPYC 9R45).", "Our DFT code, r²SCAN DFPT permittivity and Born charges with their ground state (8 atoms, 48 k-points): 8.1 min on 4 vCPUs (Intel Xeon 6975P-C).", "Our DFT code, r²SCAN DFPT Γ-point phonons with their ground state (8 atoms, 48 k-points): 46 min on 4 vCPUs (AMD EPYC).", "pydefect, finite-size charge corrections, 9 runs: 2 to 4 s each on 4 vCPUs, summing to 28 s.", "Its runs, timed or not, include those on the perfect crystal, and any on an element, but not those behind its hull of competing phases."]}}